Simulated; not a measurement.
{"formula": "Li4BaN2", "space_group": "I4_1/amd", "property": "relaxed structure and formation energy", "method": {"name": "r²SCAN", "program": "dft", "known_error": "On compounds other than oxides and halides in our tests, it missed measured formation enthalpies by 0.06 eV per atom and volumes by 1.6% on average. Its competing phases and elements may have used any of our builds. Put on one zero, their energies agreed within 0.13 meV per atom in nine of ten, but about one magnetic run in fifty ended in another state."}, "notes": ["A learned potential took the relaxation's first steps, and DFT finished it. No distortion of lower symmetry was looked for, except any that an order of spins or orbitals brings, so the crystal may be unstable against one.", "The hull is built from a list of measured and predicted phases of these elements, in the same method. Most of those were relaxed by a learned potential and then loosely by DFT, which in a few left the potential's cell as it was.", "A label such as Li1 counts that element's sites, in the structure's order.", "The formation energy is relative to bcc Li, bcc Ba and N₂ molecules.", "Our list of phases has no other structure of this formula, so none was compared."], "structure": {"origin_choice": 2, "cell": {"a": 3.836, "c": 28.163}, "sites": [["Li", "8e", 0, 0.25, 0.2988], ["Li", "8e", 0, 0.25, 0.7709], ["Ba", "4a", 0, 0.75, 0.125], ["N", "8e", 0, 0.25, 0.0536]], "relaxed_in": "r²SCAN", "before_relaxation": {"source": "a calculated one, made by putting other elements into a structure from the Materials Project or the Crystallography Open Database and relaxing it with the learned potential PET-OMat", "space_group": "I4_1/amd", "origin_choice": 2, "cell": {"a": 3.885, "c": 28.123}, "sites": [["Li", "8e", 0, 0.25, 0.2991], ["Li", "8e", 0, 0.25, 0.7702], ["Ba", "4a", 0, 0.75, 0.125], ["N", "8e", 0, 0.25, 0.0536]]}}, "values": {"formation_energy_eV_per_atom": -0.491, "energy_above_hull_meV_per_atom": 0, "cohesive_energy_eV_per_atom": 3.05, "band_gap_eV": 1.07, "gap_is_direct": false, "least_direct_gap_eV": 1.41, "density_g_per_cm3": 3.1, "volume_Å3_per_atom": 14.8, "magnetic_order": "none", "dimensions_of_bonding": 3, "is_polar": false, "nearest_neighbours_Å": {"Li–N": 1.92, "Ba–N": 2.78}, "neighbours": {"Li1": "2 N at 1.92 Å (172° apart)", "Li2": "3 N (1 at 2.10 and 2 at 2.13 Å) [LiN₃ trigonal plane]", "Ba": "4 N at 2.78 Å [BaN₄, with angles of 87 and 122°]", "N": "5 Li (2 at 1.92, 1 at 2.10 and 2 at 2.13 Å) and 2 Ba at 2.78 Å [NLi₅Ba₂ pentagonal bipyramid]"}, "shortest_distances_of_other_pairs_Å": {"Li–Li": 2.25, "Li–Ba": 2.93, "Ba–Ba": 3.84}, "lowest_mixture_of_other_formulas": [{"formula": "Li3N", "space_group": "P6/mmm", "share_of_atoms": 0.762, "formation_energy_eV_per_atom": -0.446, "structure_is_from": "the Materials Project"}, {"formula": "Ba12N7", "space_group": "P2/m", "share_of_atoms": 0.213, "formation_energy_eV_per_atom": -0.624, "structure_is_from": "our own calculations"}, {"formula": "BaN2", "space_group": "C2/c", "share_of_atoms": 0.025, "formation_energy_eV_per_atom": -0.68, "structure_is_from": "the Materials Project"}], "energy_above_that_mixture_meV_per_atom": -1}, "notes_on_the_results": {"notes": ["Through its 2 N, Li1 shares corners with 8 Li (Li–N–Li 86 to 172°) and 4 Ba. Through its 3 N, Li2 shares edges with 2 Li and 1 Ba, and corners with 8 Li (Li–N–Li 86 to 129°) and 4 Ba. Through its 4 N, Ba shares edges with 2 Li, and corners with 16 Li and 4 Ba (Ba–N–Ba 87°).", "The relaxed crystal is itself among the listed phases, one built by analogy with a form of Li₄SrN₂.", "No moments survive from a start with parallel spins.", "The band gap is indirect, from a point near k = (0.39, 0.39, 0) to Γ. The least direct gap lies at a point near k = (0.44, 0.44, 0). Here k is in the reciprocal axes of the conventional cell.", "At its size, the gap in r²SCAN is typically 20 to 40% too narrow, by our tests, and can be under half the real one."]}, "run_times": {"relaxation_and_ground_state": ["The learned potential PET-MAD, first guess at the structure, which DFT may not use (14 atoms): 9 s on 4 vCPUs (AMD EPYC).", "r²SCAN single point, 2 runs (14 atoms): 9 s (49 k-points, spin-polarised) and 19 s (200 k-points) on 4 vCPUs (Intel Xeon).", "r²SCAN relaxation (14 atoms, 49 k-points, 4 steps): 11 s on 4 vCPUs (Intel Xeon).", "r²SCAN single point with band energies, 2 runs (14 atoms, 49 k-points): 13 s (bands at 27 k-points) and 19 s (bands at 45 k-points) on 4 vCPUs (Intel Xeon).", "Together these used 5.3 vCPU-minutes."]}}